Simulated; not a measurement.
{"formula": "Ca2Rh3Ir2B4", "space_group": "Fmmm", "property": "orbital make-up of the electronic states", "method": {"name": "r²SCAN, with Löwdin's projections of the states", "program": "our DFT code", "known_error": "In our tests on 61 crystals, our DFT code and VASP agreed within 0.05 eV on a centre and 1 point on a share nine times in ten, but another choice of orbitals often changes a share by 10 to 60% of itself, and typically moves a centre by 0.1 eV, or by 0.3 for an early metal's d and 0.7 for a metal's p."}, "notes": ["Our DFT code projects the states on free atoms' orbitals, made orthogonal by Löwdin's method, and our own script averages over energy, so counts and shares are approximate.", "A shell's centre is the mean energy of the middle 80% of its filled states, over all its element's atoms, and its marks are the means around their 10% and 90% points. Its count includes its share of the bonds, so a formally empty shell has one too.", "Energies are from the Fermi level, and states are counted down to −12 eV, or −17 for B 2p. A shell may have gaps between its marks, so its centre is a mean and needn't be a level. Weight in a distant band can pull a mark far out, and the centre too.", "Densities of states are of both spins, and are converged to about 5%, except beside narrow peaks and in dips. Those at the Fermi level are averaged over about 0.1 eV, so beside a steep edge they take in its tail.", "The rest of the states lies in shells that aren't named, such as most elements' outer s, or in no orbital, as between the atoms. Most metals' empty p shells aren't projected on, so their neighbours' counts and shares take in part of that weight.", "The empty d shell of Ca is projected on for the shares, and not for the counts.", "The d shell of Ca is wide enough to take in part of the neighbours' states, so its weight at the Fermi level can be too high.", "These states are calculated without spin–orbit coupling, which would split Ir 5d."], "structure": {"cell": {"a": 5.469, "b": 9.799, "c": 11.252}, "sites": [["Ca", "8i", 0, 0, 0.3585], ["Rh", "4a", 0, 0, 0], ["Rh", "8e", 0.25, 0.25, 0], ["Ir", "8f", 0.25, 0.25, 0.25], ["B", "16m", 0, 0.1586, 0.1322]], "relaxed_in": "r²SCAN", "starting_structure": "a calculated one from the Open Quantum Materials Database"}, "values": {"filled_shells": {"Rh 4d": {"electrons_per_atom": 8.3, "centre_eV": -2.73, "lower_mark_eV": -5.7, "upper_mark_eV": -0.9}, "Ir 5d": {"electrons_per_atom": 7.9, "centre_eV": -3.81, "lower_mark_eV": -7.0, "upper_mark_eV": -1.4}, "B 2p": {"electrons_per_atom": 2.5, "centre_eV": -4.0, "lower_mark_eV": -6.5, "upper_mark_eV": -0.8}}, "states_at_the_fermi_level_per_eV_per_atom": 0.33, "mean_states_per_eV_per_atom_in_ranges_from_the_fermi_level": {"−1.5 to 0 eV": 0.69, "−0.3 to 0 eV": 0.39, "0 to 0.3 eV": 0.2, "0 to 1.5 eV": 0.19}, "shares_at_the_fermi_level_percent": {"Rh 4d": 33, "B 2p": 30, "Ir 5d": 16, "Ca 3d": 8, "the rest": 14}, "states_at_the_fermi_level_per_eV_per_atom_of_its_element": {"Ca 3d": 0.15, "Rh 4d": 0.4, "Ir 5d": 0.29, "B 2p": 0.28}}, "ground_state": {"method": "r²SCAN", "program": "our DFT code", "energy_above_hull_meV_per_atom": 5, "magnetic_order": "none"}, "notes_on_the_results": {"notes": ["Within 1.5 eV of the Fermi level the density of states, per eV and atom and averaged over about 0.1 eV, is highest (1.26) at −1.20 eV. Within 1.5 eV of the Fermi level it is lowest (0.090) at +0.50 eV."]}, "run_times": {"this_property": ["Our DFT code, r²SCAN single point with density of states, 2 runs (11 atoms, 8×8×8 k-mesh, 15×15×15 k-mesh for the density of states): 24 to 34 s each on 16 vCPUs (AMD EPYC).", "Of these, the runs added for the analysis of the shells (methods run: r²SCAN) used 6.4 vCPU-minutes.", "Of these, the runs added for the analysis of the Fermi level (methods run: r²SCAN) used 9.1 vCPU-minutes.", "A calculation may also rest on runs that weren't added for it."]}}